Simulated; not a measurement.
{"formula": "Cs2KGdAt6", "space_group": "Fm-3m", "property": "Mössbauer parameters", "of": {"nucleus": "155Gd"}, "method": {"name": "r²SCAN+rVV10", "program": "dft", "known_error": "In our tests its isomer shifts missed 17 measured ones by 0.02 mm/s on average, of a range of 0.7."}, "notes": ["The parameters are for atoms at rest. Velocities are for the γ ray of 86.5 keV.", "The isomer shift is against a source in SmPd₃, from the density at the nucleus by a straight line that is fitted to the measured shifts of 17 sites. Thirteen of those sites are in closely related silicides, and none is in an oxide.", "The values leave out spin–orbit coupling.", "The remaining notes are on the crystal's structure and ground state.", "Nearly all the compounds of At from which the hull is built are copies of like elements' compounds, so a missing competing phase is likelier than usual.", "Spin–orbit coupling, left out unless a result names it, is strong in At. In our r²SCAN tests it raised four astatides' formation energies by 0.2 eV per At atom, lowered KAtF₄'s by as much, and narrowed the astatides' gaps by up to 0.9 eV.", "The gap in r²SCAN+rVV10 is typically 20 to 30% too narrow, by our tests.", "With spin–orbit coupling a gap in r²SCAN+rVV10 is usually too narrow, so it needn't be nearer the real one than the gap without.", "r²SCAN+rVV10 can choose the wrong magnetic order, or give one to a crystal that really has none."], "caution": "The crystal's structure or ground state is in some doubt; see the notes after the results.", "values": {"sites": {"Gd": {"isomer_shift_mm_per_s": 0.52, "quadrupole_coupling_mm_per_s": 0}}}, "structure": {"cell": {"a": 12.874}, "sites": [["Cs", "8c", 0.25, 0.25, 0.25], ["K", "4a", 0, 0, 0], ["Gd", "4b", 0.5, 0.5, 0.5], ["At", "24e", 0.259, 0, 0]], "relaxed_in": "r²SCAN+rVV10", "starting_structure": "a guess, made by putting other elements into another crystal's structure, with its cell estimated from like compounds, by learned potentials and a fit to DFT's volumes"}, "ground_state": {"method": "r²SCAN+rVV10", "program": "dft", "energy_above_hull_meV_per_atom": 59, "magnetic_order": "ferromagnetic", "kind_of_order_is_decided_in_this_method": false}, "notes_on_the_results": {"notes": ["No hyperfine field is given, since in our tests at Eu and Gd its contact part was 3 to 8 times the whole measured field.", "The remaining notes are on the crystal's structure and ground state.", "The magnetic order is undecided, since the lowest states are too close to rank with confidence. The spins lie 9.1 Å or more apart and hardly couple, so they would be paramagnetic at all but the lowest temperatures."]}, "run_times": {"this_property": ["r²SCAN+rVV10 single point with electric field gradients (10 atoms, 4×4×4 k-mesh, spin-polarised): 76 s on 4 vCPUs (Intel Xeon)."]}}